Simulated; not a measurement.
{"formula": "C18H15NO2", "space_group": "P-1", "property": "refractive index and optical absorption", "method": {"name": "r²SCAN+rVV10 by independent particles, moved to HSE06's gap, without excitons, local fields, phonons or spin–orbit coupling", "program": "dft", "known_error": "In our tests on three crystals of molecules or rare-gas atoms the refractive index was 6 to 9% too high, partly because their relaxed cells are denser than the measured ones."}, "notes": ["Local fields, which are strong in a molecule or a molecular ion, would lower the index most along its bonds, and can halve the birefringence, though they hardly changed a carbonate's.", "The onsets rest on HSE06's gap, which is too narrow in such crystals, and leave out excitons, which lower a real edge and so take back much of that error, or reverse it. In our two tests, that gap lay 0.3 and 0.4 eV above the measured edge of absorption.", "Coordinates of k are in the reciprocal axes of the conventional cell.", "The remaining notes are on the crystal's structure and ground state.", "In a crystal of molecules, the gap in r²SCAN+rVV10 was typically 35 to 45% narrower than by G₀W₀ in our tests."], "structure": {"cell": {"a": 8.773, "b": 9.268, "c": 9.776, "alpha": 116.65, "beta": 105.46, "gamma": 98.73}, "sites": [["C", "2i", 0.0159, 0.1398, 0.236], ["C", "2i", 0.0616, 0.1435, 0.7879], ["C", "2i", 0.0615, 0.0107, 0.2467], ["C", "2i", 0.0804, 0.3039, 0.916], ["C", "2i", 0.0783, 0.445, 0.3375], ["C", "2i", 0.134, 0.3017, 0.2874], ["C", "2i", 0.1565, 0.1319, 0.6916], ["C", "2i", 0.1653, 0.8745, 0.8226], ["C", "2i", 0.193, 0.4488, 0.9483], ["C", "2i", 0.1767, 0.6037, 0.3851], ["C", "2i", 0.2337, 0.0059, 0.303], ["C", "2i", 0.2676, 0.2774, 0.723], ["C", "2i", 0.2871, 0.4368, 0.8517], ["C", "2i", 0.2948, 0.3241, 0.2825], ["C", "2i", 0.3365, 0.6251, 0.3834], ["C", "2i", 0.3768, 0.1923, 0.2221], ["C", "2i", 0.3923, 0.4856, 0.3305], ["C", "2i", 0.4688, 0.9593, 0.2215], ["H", "2i", 0.0083, 0.3155, 0.9928], ["H", "2i", 0.046, 0.5687, 0.6617], ["H", "2i", 0.1425, 0.0091, 0.5901], ["H", "2i", 0.1276, 0.7098, 0.4194], ["H", "2i", 0.1912, 0.8204, 0.9018], ["H", "2i", 0.2039, 0.8043, 0.7207], ["H", "2i", 0.2075, 0.5712, 0.0507], ["H", "2i", 0.2443, 1.0059, 0.8903], ["H", "2i", 0.3397, 0.2645, 0.646], ["H", "2i", 0.3748, 0.5502, 0.8769], ["H", "2i", 0.4134, 0.7488, 0.419], ["H", "2i", 0.4197, 0.8408, 0.2153], ["H", "2i", 0.4122, 0.9683, 0.6739], ["H", "2i", 0.4866, 0.9357, 0.1083], ["H", "2i", 0.4857, 0.5029, 0.676], ["O", "2i", 0.2712, 0.9376, 0.3831], ["O", "2i", 0.4836, 0.2131, 0.1676], ["N", "2i", 0.3484, 0.0535, 0.2429]], "relaxed_in": "r²SCAN+rVV10", "starting_structure": "a measured one from the Crystallography Open Database"}, "values": {"refractive_index_at_long_wavelengths": 1.84, "electronic_permittivity": 3.4, "refractive_index_at_589_nm": 1.91, "refractive_index_at_589_nm_by_polarisation": {"at 37° from c": 1.64, "at 17° from a": 1.95, "at 16° from b": 2.12}, "birefringence_at_long_wavelengths": 0.397, "birefringence_at_589_nm": 0.478, "abbe_number": 15, "onset_of_direct_absorption_at_1_per_μm_eV": 3.93, "onset_above_band_gap_eV": 0.04, "onset_of_direct_absorption_at_10_per_μm_eV": 3.96, "direct_absorption_at_589_nm_per_μm": 0, "efficiency_of_an_ideal_solar_cell_0.5_μm_thick_by_direct_absorption_percent": 0.1}, "ground_state": {"method": "r²SCAN+rVV10", "program": "dft", "energy_above_hull_meV_per_atom": 191, "magnetic_order": "none"}, "notes_on_the_results": {"notes": ["Every transition is moved up by 0.73 eV, which makes the least direct gap 3.93 eV, as in HSE06. The band gap in HSE06 is 3.89 eV, and without phonons nothing is absorbed between the two.", "The transition across r²SCAN+rVV10's least direct gap, at a point near k = (−0.08, 0.16, 0.2), is weak: its Kane energy 2|p|²/m is 0.15 eV, as a mean over polarisations. The first transition at that point whose mean Kane energy is 1 eV or more lies 0.15 eV higher. But absorption is strong just above that gap, so the transition across the least direct gap doesn't describe the edge.", "Some polarisation reaches 1 per μm at 3.93 eV, and at 4.05 eV all of them do, a spread of 0.13 eV. The first polarisation lies at 24° from b and the last at 25° from c, 90° apart.", "Up to 11 eV, the mean ε₂, smoothed by 0.1 eV, has peaks of 4.8 at 4.1 eV, 3.8 at 5.2 eV, 4.2 at 6.0 eV and 1.1 at 7.9 eV."]}, "run_times": {"this_property": ["HSE06 single point with band energies (72 atoms, 8 k-points, bands at 7 k-points): 39 s on 32 vCPUs (Intel Xeon).", "r²SCAN+rVV10 single point with independent-particle optics (72 atoms, 36 k-points, 268 bands, k·p interpolation between the k-points): 1.9 min on 16 vCPUs (Intel Xeon).", "r²SCAN+rVV10 single point with independent-particle optics (72 atoms, 36 k-points, 1 k-point for the optics, 98 empty bands): 28 s on 16 vCPUs (AMD EPYC).", "Together these used 59 vCPU-minutes."]}}